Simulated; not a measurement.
{"formula": "La2WN3", "space_group": "Immm", "property": "plasma frequency and Fermi velocity", "method": {"name": "r²SCAN", "program": "The DFT code and BoltzTraP2 26.3.1", "known_error": "In our tests on 28 metals, its plasma frequencies missed the measured ones by 13% in the median and were mostly too high, most of all in the magnets Fe and FeSn, at 1.7 and 2.6 times the measured."}, "notes": ["BoltzTraP2 interpolated the bands from 363 irreducible k-points. The sums over the Fermi surface are at 300 K, without spin–orbit coupling. The plasma frequency is Drude's, unscreened. All electrons are taken to have one mean free path λ, which isn't calculated. Correlations that make electrons heavier are left out."], "structure": {"cell": {"a": 3.642, "b": 4.011, "c": 13.048}, "sites": [["La", "4i", 0, 0, 0.3531], ["W", "2a", 0, 0, 0], ["N", "2d", 0.5, 0, 0.5], ["N", "4i", 0, 0, 0.1547]], "relaxed_in": "r²SCAN", "starting_structure": "a calculated one from the Alexandria database"}, "values": {"plasma_frequency_eV": 3.57, "rms_fermi_velocity_1e5_m_per_s": 4.53, "resistivity_times_mean_free_path_1e-16_ohm_m2": 19.6, "lowest_plasma_frequency_eV": 2.17, "highest_plasma_frequency_eV": 4.41, "resistivity_times_mean_free_path_along_best_axis_1e-16_ohm_m2": 13.3, "resistivity_times_mean_free_path_along_worst_axis_1e-16_ohm_m2": 39.1}, "ground_state": {"method": "r²SCAN", "program": "dft", "energy_above_hull_meV_per_atom": 55, "magnetic_order": "none"}, "notes_on_the_results": {"notes": ["The plasma frequency is 4.41 eV along b, 3.76 along a and 2.17 along c, with a root mean square of 3.57. On their own k-mesh, these sums have 0.38 states per eV and atom at the Fermi level.", "The resistivity times λ is 13.3 × 10⁻¹⁶ Ω m² along b, 19.1 along a and 39.1 along c, with a harmonic mean of 19.6."]}, "run_times": {"this_property": ["r²SCAN single point with band energies, 2 runs (6 atoms, 480 k-points): 17 s (bands at 320 k-points) and 19 s (bands at 145 k-points) on 4 vCPUs (AMD EPYC).", "r²SCAN single point with band energies (6 atoms, 480 k-points, bands at 363 k-points): 10 s on 16 vCPUs (AMD EPYC).", "BoltzTraP2, band interpolation and Boltzmann transport, 2 runs (6 atoms, 4 bands): 6 s (145 irreducible k-points) and 6 s (363 irreducible k-points) on 4 vCPUs (Intel Xeon).", "Together these used 5.9 vCPU-minutes."]}}